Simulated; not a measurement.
{"formula": "Ba2NpN3", "space_group": "Cmme", "property": "band gap", "method": {"name": "HSE06, without phonons or spin–orbit coupling", "program": "dft", "known_error": "We have no test on such magnets, and in our tests on four magnetic dioxides of actinides HSE06 missed the measured gap by 0.3 eV on average."}, "notes": ["Whether the gap is direct is judged in the zone of the magnetic cell, which is twice as large as the crystal's primitive cell and folds its bands.", "Spin–orbit coupling, which is left out, splits the 5f bands of neptunium, and may change this gap markedly.", "HSE06 with spin–orbit coupling isn't set up here for magnets.", "The remaining notes are on the crystal's structure and ground state.", "A partly filled 5f shell has several states in r²SCAN, and a calculation can end in one that is up to 0.1 eV per atom above the lowest, with another gap and another ranking of the magnetic orders.", "The ground state's moments on neptunium are the spins alone, without the orbital moments that spin–orbit coupling brings. The real moments on neptunium, and their order, may be quite different, or they may vanish.", "r²SCAN puts the filled 5f levels of neptunium too high and the empty ones too low, so the real gap may be much wider than r²SCAN's.", "The ground state's two gaps alone don't show whether spin–orbit coupling has inverted the bands.", "r²SCAN can choose the wrong magnetic order, or give one to a crystal that really has none."], "caution": "Some of these results are doubtful; see the notes after them.", "values": {"band_gap_eV": 0.54, "gap_type": "indirect", "least_direct_gap_eV": 0.67, "band_gap_with_spin_orbit_eV": null}, "structure": {"cell": {"a": 6.113, "b": 13.705, "c": 5.962}, "sites": [["Ba", "8m", 0, 0.0986, 0.2364], ["Np", "4g", 0, 0.25, 0.7469], ["N", "4e", 0.25, 0.25, 0], ["N", "8m", 0, 0.1072, 0.7303]], "relaxed_in": "r²SCAN", "starting_structure": "a calculated one from the Alexandria database"}, "ground_state": {"method": "r²SCAN", "program": "dft", "energy_above_hull_meV_per_atom": 11, "band_gap_eV": 0.45, "band_gap_with_spin_orbit_eV": 0.34, "magnetic_order": "antiferromagnetic"}, "notes_on_the_results": {"notes": ["HSE06's state is the lower of two that were found with the d or f orbitals filled differently, by 1 meV per atom.", "The remaining notes are on the crystal's structure and ground state.", "The crystal lies 11 meV per atom above another structure of this formula, one built by analogy with a form of Ba₂PuN₃, in space group Cmcm."]}, "run_times": {"this_property": ["HSE06 single point with band energies, 2 runs (24 atoms, 24 k-points, bands at 6 k-points, spin-polarised): 8.2 to 11 min each on 32 vCPUs (Intel Xeon).", "PBEsol+U single point, 2 runs (24 atoms, 12 k-points, spin-polarised): 35 to 45 s each on 4 vCPUs (Intel Xeon).", "PBEsol+U search for the lowest filling of the orbitals (24 atoms, 12 k-points, spin-polarised, light settings): 37 s on 4 vCPUs (Intel Xeon).", "Together these used 10 vCPU-hours."]}}